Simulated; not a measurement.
{"formula": "K2MgSnBr6", "space_group": "P2_1/c", "property": "orbital make-up of the electronic states", "method": {"name": "r²SCAN+rVV10, with Löwdin's projections of the states", "program": "our DFT code", "known_error": "In our tests on 61 crystals, our DFT code and VASP agreed within 0.05 eV on a centre and 1 point on a share nine times in ten, but another choice of orbitals often changes a share by 10 to 60% of itself, and typically moves a centre by 0.1 eV, or by 0.3 for an early metal's d and 0.7 for a metal's p."}, "notes": ["Our DFT code projects the states on free atoms' orbitals, made orthogonal by Löwdin's method, and our own script averages over energy, so counts and shares are approximate.", "A shell's centre is the mean energy of the middle 80% of its filled states, over all its element's atoms, and its marks are the means around their 10% and 90% points. Its count includes its share of the bonds, so a formally empty shell has one too.", "Energies are from the valence-band top, and states are counted down to −17 eV. A shell may have gaps between its marks, so its centre is a mean and needn't be a level. Weight in a distant band can pull a mark far out, and the centre too.", "The shares of the highest filled and the lowest empty state are means over any states that are degenerate with them. Those within 0.3 eV can differ, since a flatter band nearby can outweigh that state.", "The rest of the states lies in shells that aren't named, such as most elements' outer s, or in no orbital, as between the atoms. Most metals' empty p shells aren't projected on, so their neighbours' counts and shares take in part of that weight.", "These states are calculated without spin–orbit coupling, which would split Br 4p and Sn 5p.", "The remaining notes are on the crystal's structure and ground state.", "The gap of a halide in r²SCAN+rVV10 is typically 25 to 35% too narrow, by our tests."], "structure": {"cell": {"a": 7.353, "b": 7.877, "c": 13.01, "beta": 124.43}, "sites": [["K", "4e", 0.2147, 0.0881, 0.7475], ["Mg", "2a", 0, 0, 0], ["Sn", "2d", 0.5, 0, 0.5], ["Br", "4e", 0.1183, 0.2054, 0.4468], ["Br", "4e", 0.2507, 0.6788, 0.4483], ["Br", "4e", 0.3452, 0.0225, 0.2364]], "relaxed_in": "r²SCAN+rVV10", "starting_structure": "a calculated one from the Alexandria database"}, "values": {"filled_shells": {"K 3p": {"electrons_per_atom": 6.0, "centre_eV": -12.56, "lower_mark_eV": -12.6, "upper_mark_eV": -12.5}, "Sn 5s": {"electrons_per_atom": 1.9, "centre_eV": -4.75, "lower_mark_eV": -7.0, "upper_mark_eV": -0.1}, "Sn 5p": {"electrons_per_atom": 1.4, "centre_eV": null, "lower_mark_eV": null, "upper_mark_eV": -2.1}, "Br 4p": {"electrons_per_atom": 5.6, "centre_eV": -1.99, "lower_mark_eV": -3.5, "upper_mark_eV": -1.1}}, "shares_within_0.3_eV_of_the_valence_band_top_percent": {"Br 4p": 71, "Sn 5s": 26, "the rest": 3}, "shares_within_0.3_eV_of_the_conduction_band_bottom_percent": {"Sn 5p": 60, "Br 4p": 11, "the rest": 29}, "shares_of_the_highest_filled_state_percent": {"Br 4p": 70, "Sn 5s": 28, "the rest": 2}, "shares_of_the_lowest_empty_state_percent": {"Sn 5p": 60, "Br 4p": 9, "the rest": 32}}, "ground_state": {"method": "r²SCAN+rVV10", "program": "our DFT code", "energy_above_hull_meV_per_atom": 27, "magnetic_order": "none"}, "notes_on_the_results": {"notes": ["Part of Sn 5p lies far down, among the s bands, which pull its lower mark down to −14.2 eV, and can pull its centre too, which comes out at −4.35 eV, so neither is given as a value.", "The highest energy at which K 3p holds most of the states is −12.46 eV, and the next band begins 5.85 eV above that."]}, "run_times": {"this_property": ["Our DFT code, r²SCAN+rVV10 single point with density of states (20 atoms, 48 k-points, 336-point k-mesh for the density of states): 88 s on 16 vCPUs (Intel Xeon)."]}}